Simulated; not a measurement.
{"formula": "NiPd12Pt3", "space_group": "P4/mmm", "property": "band gap", "method": {"name": "HSE06, without phonons or spin–orbit coupling", "program": "dft", "known_error": "In our tests HSE06 closed several narrow gaps, of up to 0.3 eV, and an optical one of 0.75 eV. A zero can also be false where the real crystal has a lower symmetry."}, "notes": ["The remaining notes are on the crystal's structure and ground state.", "r²SCAN can give a metal moments that are too large, or that the real one lacks, and can choose the wrong order."], "structure": {"cell": {"a": 3.892, "c": 15.61}, "sites": [["Ni", "1a", 0, 0, 0], ["Pd", "1c", 0.5, 0.5, 0], ["Pd", "1d", 0.5, 0.5, 0.5], ["Pd", "2h", 0.5, 0.5, 0.2459], ["Pd", "4i", 0, 0.5, 0.1192], ["Pd", "4i", 0, 0.5, 0.3734], ["Pt", "1b", 0, 0, 0.5], ["Pt", "2g", 0, 0, 0.2472]], "relaxed_in": "r²SCAN", "starting_structure": "a calculated one from the Alexandria database"}, "values": {"band_gap_eV": 0.0}, "ground_state": {"method": "r²SCAN", "program": "dft", "energy_above_hull_meV_per_atom": 28, "band_gap_eV": 0.0, "band_gap_with_spin_orbit_eV": 0.0, "magnetic_order": "ferromagnetic"}, "notes_on_the_results": {"notes": ["Neither spin has a gap at the Fermi level in HSE06."]}, "run_times": {"this_property": ["HSE06 single point with band energies (16 atoms, 98 k-points, bands at 13 k-points, spin-polarised): 17 min on 32 vCPUs (Intel Xeon).", "HSE06 single point (16 atoms, 98 k-points, spin-polarised): 9.8 min on 16 vCPUs (Intel Xeon).", "Together these used 12 vCPU-hours."]}}